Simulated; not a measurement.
{"material": "amorphous Hf₆₂Si₂₇Zr₁₁ oxide", "nominal_atomic_percent": {"Hf": 20.67, "O": 66.67, "Si": 9.0, "Zr": 3.67}, "how_its_cells_were_made": "The learned potential PET-MAD-S 1.6 cooled 6 melts of about 100 atoms (starting temperature 4100 to 4500 K) at 91 to 99 K/ps, with its pressure corrected to DFT's, to 45% of their starting temperature, and then to 300 K in a few ps. VASP, in r²SCAN+rVV10 without spin, then relaxed each glass's atoms and volume at 0 K. Springs kept the hot anions from pairing. So fast a quench leaves more disorder than a real glass has, and the composition may really crystallise or unmix.", "cell": "Number 5 of 6. One cell's values scatter about the glass's.", "atoms_in_the_cell": {"Hf": 21, "O": 68, "Si": 9, "Zr": 4}, "structure": {"method": "A learned potential's quench, last relaxed in r²SCAN+rVV10 by our DFT code.", "cubic_cell_side_angstrom": 10.887, "positions_angstrom": {"Hf": [[6.64, 1.13, 10.88], [10.75, 3.69, 6.83], [9.35, 3.06, 1.56], [0.07, 7.76, 0.64], [5.93, 5.44, 7.34], [0.88, 2.66, 3.55], [8.78, 3.43, 9.2], [7.66, 3.96, 4.69], [0.47, 9.33, 7.55], [9.5, 6.89, 9.09], [8.72, 0.14, 8.23], [9.33, 1.09, 5.27], [6.53, 5.18, 10.57], [8.17, 8.46, 3.43], [6.01, 2.0, 7.31], [4.58, 9.79, 2.95], [3.0, 4.99, 4.95], [10.63, 6.01, 3.47], [2.89, 7.13, 2.17], [7.16, 0.45, 3.04], [1.33, 4.74, 0.07]], "O": [[7.69, 2.01, 4.16], [2.26, 1.88, 8.17], [7.38, 6.89, 9.46], [5.94, 7.47, 7.49], [0.81, 3.65, 9.23], [7.07, 4.37, 8.67], [5.78, 3.27, 0.08], [3.96, 2.68, 1.82], [6.26, 3.61, 6.11], [10.51, 9.89, 0.9], [5.8, 5.97, 1.29], [9.95, 10.5, 6.61], [10.64, 10.74, 9.02], [3.05, 3.45, 10.42], [9.75, 2.27, 10.62], [10.64, 5.95, 10.49], [4.2, 6.04, 3.45], [4.99, 0.95, 3.63], [9.06, 3.15, 5.89], [8.34, 4.37, 0.16], [3.3, 10.63, 1.55], [0.33, 2.15, 5.38], [4.62, 1.19, 10.45], [1.29, 4.58, 3.87], [7.3, 1.75, 8.96], [8.26, 10.79, 10.36], [4.53, 0.67, 7.35], [9.63, 4.95, 8.17], [3.13, 5.94, 0.51], [4.08, 5.37, 6.57], [9.38, 7.37, 4.66], [7.92, 9.19, 8.21], [1.63, 7.08, 3.92], [0.79, 9.72, 3.78], [10.39, 5.41, 5.61], [8.1, 9.69, 1.8], [3.23, 8.92, 4.11], [1.01, 6.17, 1.71], [9.05, 8.21, 10.71], [4.9, 5.75, 9.36], [1.77, 8.62, 1.33], [9.92, 2.15, 8.05], [0.46, 3.6, 1.51], [5.84, 9.26, 9.69], [6.83, 6.99, 3.44], [1.82, 4.2, 6.5], [1.22, 8.25, 6.06], [9.65, 7.49, 7.19], [5.87, 10.76, 1.36], [3.45, 8.04, 9.84], [6.37, 9.55, 3.76], [4.76, 3.32, 8.15], [3.62, 3.22, 4.37], [8.67, 10.43, 4.13], [9.74, 7.47, 2.27], [7.69, 0.92, 6.61], [6.26, 4.41, 3.35], [0.25, 8.12, 9.24], [10.15, 1.68, 2.96], [2.02, 10.47, 7.0], [2.32, 5.71, 9.1], [2.84, 10.6, 9.39], [9.26, 4.49, 3.17], [7.7, 1.8, 1.53], [2.32, 1.3, 3.3], [1.23, 1.17, 0.58], [4.42, 8.33, 1.59], [7.76, 5.75, 6.06]], "Si": [[8.95, 9.7, 0.45], [4.26, 2.65, 0.22], [3.02, 0.42, 7.92], [6.68, 8.26, 8.7], [9.22, 6.49, 6.02], [3.83, 2.02, 3.28], [5.8, 5.87, 2.89], [1.67, 8.63, 4.58], [3.52, 6.48, 9.87]], "Zr": [[0.66, 1.53, 9.66], [2.9, 3.91, 8.22], [4.13, 9.74, 10.69], [1.32, 10.61, 1.94]]}}, "density": {"method": "The volume that VASP's r²SCAN+rVV10 gave after the learned potential's quench.", "known_error": "It was 4% from the measured density (root mean square) in 45 oxide glasses and dense films.", "g_per_cm3": 7.02}, "thermal_conductivity": {"method": "Calculated by the harmonic theory of Allen and Feldman, in r²SCAN+rVV10 without spin, by our plane-wave PAW DFT code. That relaxed the cell's atoms again at its volume, to 0.003 eV/Å, and found its force constants by perturbation theory, at 500 eV and Γ. They were interpolated to 4×4×4 wavevectors, with the long-ranged forces of the Born charges. A mode's diffusivity sums its couplings to the others by the heat flux, and we gave that sum's delta function a Gaussian's standard deviation of 1.2 meV, which is four spacings of the lower half of the modes. The modes have Bose–Einstein statistics, and the structure is frozen at every temperature. Anharmonicity, the long free paths of sound waves, any electrons' heat and a film's interfaces are left out.", "known_error": "It usually reads low, and it failed its check on films. For about 55 bulk oxide glasses at room temperature, it gave a median 0.8 of the measured value, and 0.65 to 1.1 for eight in ten. About a quarter of those were measured as diffusivities, which we multiplied by our own heat capacities. For 19 oxide and nitride films the median was 0.8 too, but that range was 0.5 to 1.6, and it predicted the changes between one laboratory's films no better than assuming none. In–Zn and In–Ga–Zn oxides read 0.45 to 0.75, and no oxide of Hf or Zr could be checked. Other temperatures are nearly unchecked, and the cold values can be much lower still, as Si₃N₄'s was at 100 K.", "at_300_k_w_per_m_k": 0.719, "along_x_y_and_z_at_300_k_w_per_m_k": [0.762, 0.738, 0.658], "by_temperature_w_per_m_k": {"100 K": 0.355, "150 K": 0.49, "200 K": 0.591, "250 K": 0.665, "300 K": 0.719, "400 K": 0.789, "500 K": 0.829, "600 K": 0.854}}, "dielectric_response": {"method": "Perturbation theory in r²SCAN+rVV10 by our DFT code, on a shifted 2×2×2 mesh, with the ions' part from the harmonic modes at Γ. One soft mode can dominate that part in a cell.", "known_error": "These weren't themselves checked against measurements. In 356 oxide cells both constants were a median 2% above those of a method in VASP, whose static constant erred by about 25% against measured oxides. That one was 1.6 to 1.8 times too high for five of nine films with much La or Zr, and only 0.4 to 0.6 of the four highest measured constants, those of Nb₂O₅, SrTa₂O₆, LaLuO₃ and a bismuth borate.", "electronic_dielectric_constant": 3.78, "static_dielectric_constant": 14.8, "mean_born_charges_e": {"Hf": 4.88, "O": -2.28, "Si": 3.62, "Zr": 4.96}}, "run_times": ["r²SCAN+rVV10 relaxation, perturbation theory with a field and Allen–Feldman sums in our DFT code (102 atoms): 740 s on 16 vCPUs (AMD EPYC)."]}